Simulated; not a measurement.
{"step": "Ta(NH2)I4* → Ta(NH)I4* + H*", "face": "ε-TaN(10-11)", "about": "Part of a network of reactions for the thermal atomic layer deposition of TaN on itself. The slab was cut from the crystal at rev-vdW-DF2's lattice (a = 5.210, c = 2.913 Å), and is 9.2 Å thick, with its lowest 58% of atoms held and N outermost. In rev-vdW-DF2 it had the lowest surface energy of 12 endings with the film's own formula, of 4 low-index faces that aren't polar, each in its smallest cell. In rev-vdW-DF2's tests of this slab with Cl, CO and an adatom, a finer k-mesh than the energies' moved an energy of adsorption by up to 0.02 eV (0.7%), a wider cell (where the site was the same) by 0.006 eV (0.3%), and more held layers by 0.03 eV (1.1%), where the percentages are of those energies' mean size. Vibrations are taken on a rigid slab, so by the reduced mass the stretch of a bond to one of its N, other than H's, can be a quarter or more too low. The film is taken to be this form of the crystal, though it may grow in another, or be amorphous.", "method": "Plane-wave PAW DFT in our DFT code. rev-vdW-DF2 made the structures and vibrations, from starts that learned potentials proposed, and r²SCAN+rVV10, optB88-vdW and RPBE are single points on those structures. optB88-vdW is close kin to rev-vdW-DF2, so their agreement shows little, and RPBE has no dispersion, so it binds large fragments too weakly. A star marks what is adsorbed. Each fragment is alone in its cell on a clean face, where a film that grows is crowded and rough. Energies are electronic, with no zero-point energy unless they say so. The slab is Ta48N48, with its lowest 56 atoms held, in a cell of 1.12 nm² by 27.5 Å, with a dipole correction. Its k-mesh is 2×2 shifted for structures and 3×3 shifted for energies, which are extrapolated from a Gaussian smearing of 0.2 eV. Each energy had a search for lower electronic states. rev-vdW-DF2's also tested for a magnet, and the other methods have spin only where it found one. Wavenumbers are with the slab held still, so by the reduced mass the stretch of a bond to one of its atoms is too low, by up to about half where that atom is much the lighter. Reactants and products are each at their lowest found, and apart, from runs that aren't among those timed here. Atoms count as bonded within 1.22 times the sum of their covalent radii plus 0.1 Å, and hollows of different stacking aren't told apart.", "search": "The learned potential PET-MAD began 18 scans and 40 guesses with the bonds half made, and refined the lowest, which it also tried at 24 other places. Another learned potential climbed from 32 copies of the lowest tops. A second search began from a low pose of Ta(NH2)I4* that DFT had relaxed, and DFT also tried pulling that apart. DFT tried 1 of the lowest paths, and a lower one may exist. Moves between sites and conformers are taken to be faster than the step. One calculator jumped between all these structures, which is the likely cause of any warning on its trajectory's energy.", "known_errors": ["Against 15 barriers of small molecules on Ru, Rh, Ir and NiAl, derived from measurements (three are those of functionals that match molecular beams, one of them RPBE), the mean absolute error was 0.41 eV (46% of the mean size) in rev-vdW-DF2, 0.50 (55%) in r²SCAN+rVV10, 0.35 (39%) in optB88-vdW and 0.16 (18%) in RPBE. On average rev-vdW-DF2 put the 7 from the gas 0.56 eV (77%) too low, the 5 splittings on the surface 0.29 eV (31%) too low and the 3 recombinations 0.28 eV (22%) too high. In rev-vdW-DF2, 29 differences between them of over 0.2 eV (0.87 on average) were 58% off, and 86% had the right sign. So rev-vdW-DF2 missed our pass mark (0.2 eV and 25%, with differences under 50% off and 85% right in sign). RPBE met it. Trends between faces are barely tested. No measured case had a halogen, a precursor or a large ligand, or was on Mo or a silicide.", "In all 26 whole reactions that were checked against tabulated enthalpies (of metal halides, carbonyls and RuO₄), all four methods put the way from the gaseous precursor to the film too far uphill, by a mean 1.6 to 1.9 eV a molecule (47% to 57% of the mean size). Their spread doesn't show this error, and how it's shared among the steps is unknown.", "A random 162 steps were searched again on PET-MAD alone, about three times as hard and from another seed. In rev-vdW-DF2 its top was over 0.1 eV lower (about 14% of a typical barrier) in 24, and that much higher in 11. Only 10 of the lower ones were converged saddles that lead to the products, and those were at most 0.5 eV lower.", "As a test of the program alone, VASP made r²SCAN+rVV10 single points on the same structures for 1099 steps of smaller fragments without spin. Its barriers differed from our DFT code's by a mean 0.004 eV (0.6% of their mean size), and by at most 0.03."], "outcome": "The top is a saddle that was converged on DFT's forces, with a negative curvature along its mode. DFT relaxations from its two sides gave the structures before and after it. Those could stop at 0.05 eV/Å, so either may be a shelf and no true minimum.", "top_above_the_reactants_eV": {"rev-vdW-DF2": 1.05, "r²SCAN+rVV10": 1.14, "optB88-vdW": 1.1, "RPBE": 1.12, "range": "0.09 eV, 8% of their mean size (0.09 eV without RPBE)"}, "reaction_energy_eV": {"rev-vdW-DF2": -1.0, "r²SCAN+rVV10": -1.04, "optB88-vdW": -1.03, "RPBE": -0.89, "range": "0.15 eV, 15% of their mean size (0.04 eV without RPBE)", "signs": "agree"}, "rates": {"about": "By transition-state theory, at kT/h over the highest in free energy of the top and the two sides, with no tunnelling, diffusion or count of equivalent paths. Where two fragments meet, a constant is per site, and is to be multiplied by both coverages. The adsorbate's atoms vibrate harmonically on a rigid slab, with imaginary modes and those under 50 cm⁻¹ raised to that, which understates the entropy of what is loosely bound.", "°C": [200, 300, 400], "forward": {"rev-vdW-DF2_zero_point_change_to_the_top_eV": -0.16, "rev-vdW-DF2_prefactor_over_the_top_at_300_°C_per_s": "4.2e+12", "log10_rate_constant_per_s": {"rev-vdW-DF2": [3.2, 4.8, 6.0], "r²SCAN+rVV10": [2.2, 4.0, 5.3], "optB88-vdW": [2.6, 4.4, 5.6], "RPBE": [2.4, 4.2, 5.5], "range": [1.0, 0.8, 0.7], "range_without_RPBE": [1.0, 0.8, 0.7]}}, "backward": {"rev-vdW-DF2_zero_point_change_to_the_top_eV": -0.03, "rev-vdW-DF2_prefactor_over_the_top_at_300_°C_per_s": "8.0e+12", "log10_rate_constant_per_s": {"rev-vdW-DF2": [-8.6, -4.8, -2.1], "r²SCAN+rVV10": [-10.1, -6.0, -3.2], "optB88-vdW": [-9.5, -5.5, -2.8], "RPBE": [-8.3, -4.5, -1.9], "range": [1.8, 1.5, 1.3], "range_without_RPBE": [1.5, 1.2, 1.1]}}}, "in_rev-vdW-DF2": {"apart": {"Ta(NH2)I4*": "Ta to 1 N and 3 Ta; I to 2 Ta (×2); I to 1 Ta; N to 1 Ta", "Ta(NH)I4*": "Ta to 1 N and 2 Ta; I to 1 Ta (×2); I to 2 Ta; N to 2 Ta", "H*": "H to 2 Ta"}, "along_the_path": {"before": {"eV_against_the_top_on_the_structures_mesh": -0.39, "parting_N6–H8_Å": 1.05, "bonded": "Ta to 1 N and 2 Ta; I to 1 Ta (×3); N to 2 Ta"}, "top": {"eV_against_the_top_on_the_structures_mesh": 0.0, "parting_N6–H8_Å": 1.32, "bonded": "Ta to 1 N and 2 Ta; I to 2 Ta; I to 1 Ta (×2); N to 2 Ta; H to 1 Ta"}, "after": {"eV_against_the_top_on_the_structures_mesh": -1.14, "parting_N6–H8_Å": 2.61, "bonded": "Ta to 1 N and 2 Ta; I to 2 Ta; I to 1 Ta (×2); N to 2 Ta; H to 1 N"}}, "at_the_top": {"bonds_to_the_slab_Å": {"Ta1–N(s)": [2.03], "Ta1–Ta(s)": [2.9, 3.03], "I2–Ta(s)": [2.83, 3.4], "I3–Ta(s)": [2.84], "I4–Ta(s)": [2.85], "N6–Ta(s)": [2.28, 2.44], "H8–Ta(s)": [2.07]}, "own_bonds_Å": {"Ta1–I2": 2.97, "Ta1–I3": 3.12, "Ta1–I4": 2.9, "Ta1–I5": 2.76, "Ta1–N6": 2.09, "N6–H7": 1.04, "N6–H8": 1.32}, "bader_charge_e": -0.71, "bader_charges_e": {"Ta1": 1.7, "I2": -0.45, "I3": -0.44, "I4": -0.42, "I5": -0.48, "N6": -1.39, "H7": 0.35, "H8": 0.43}, "work_function_eV": {"clean": 4.28, "with_it": 4.87}, "d_band_centre_of_the_bonded_atoms_when_clean_eV": 0.88, "largest_move_of_a_slab_atom_Å": 0.16, "wavenumbers_cm-1": "1498i 28 32 45 46 63 69 75 81 94 113 120 125 130 137 196 324 384 572 673 835 1310 1468 3213", "structure_Å": "Ta1 0.00 0.00 1.74; I2 2.49 1.62 1.90; I3 2.19 -2.19 2.12; I4 -2.76 0.75 2.25; I5 0.25 0.09 4.48; N6 -0.99 -1.59 0.81; H7 -1.87 -1.87 1.29; H8 -0.49 -2.81 0.73; Ta(s) 1.21 0.16 -0.89; Ta(s) -2.08 0.18 -0.46; N(s) -0.31 1.20 0.13; Ta(s) 3.39 2.79 -0.51; Ta(s) 3.34 -2.39 -0.47; Ta(s) -0.72 -2.43 -1.29"}}, "run_times": ["a search for a fragment's poses with the learned potential PET-MAD (104 atoms): 830 s on 16 vCPUs (Intel Xeon).", "a search for a step's saddles with the learned potential PET-MAD, 2 runs (104 atoms): 1,226 to 2,460 s each on 16 vCPUs (AMD EPYC).", "rev-vdW-DF2 search for a saddle and its ends in our DFT code, with the learned potential PET-MAD choosing the steps, 3 runs (104 atoms): 2,151 to 8,495 s each on 16 vCPUs (AMD EPYC, Intel Xeon).", "rev-vdW-DF2 relaxation of a slab in our DFT code (96 atoms): 72 s on 16 vCPUs (AMD EPYC).", "rev-vdW-DF2 single point on a slab in our DFT code, with a search for lower electronic states, 3 runs (96 to 104 atoms): 88 to 2,410 s each on 16 vCPUs (AMD EPYC, Intel Xeon).", "r²SCAN+rVV10 single point on a slab in our DFT code, with a search for lower electronic states, 2 runs (96 to 104 atoms): 280 to 1,181 s each on 16 vCPUs (AMD EPYC, Intel Xeon).", "optB88-vdW single point on a slab in our DFT code, with a search for lower electronic states, 2 runs (96 to 104 atoms): 127 to 365 s each on 16 vCPUs (Intel Xeon).", "RPBE single point on a slab in our DFT code, with a search for lower electronic states, 2 runs (96 to 104 atoms): 87 to 103 s each on 16 vCPUs (AMD EPYC, Intel Xeon).", "searches for saddles and their ends with a learned potential, and not DFT (104 atoms): 20 s on one shared H100.", "rev-vdW-DF2 force constants of an adsorbate by finite differences in our DFT code, 2 runs (104 atoms): 570 to 1,871 s each on 16 vCPUs (AMD EPYC, Intel Xeon)."]}